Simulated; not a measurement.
{"formula": "Mg6PtZn5", "space_group": "P2/m", "property": "optical response and colour of a metal", "method": {"name": "r²SCAN", "program": "dft", "known_error": "In our tests on 21 metals, its reflectance near 633 nm missed the measured one by 4 percentage points in the median, but by 19 to 28 in copper, TiN and AuAl₂, and in an earlier test by 38 in VN."}, "notes": ["The spectrum is that of independent particles, without local fields or spin–orbit coupling. The free electrons' damping isn't calculated, but taken as 0.1 eV. The transitions between bands are smeared by 0.1 eV, and their lifetimes, which would smooth peaks and dips, are left out.", "A reflectance is a flat surface's at normal incidence, and the colour is that of its mirror reflection in daylight. They and ε are means over polarisations. The film is free-standing and has that mean ε, and the sunlight is AM1.5G. The sphere is far smaller than the wavelength, and a value for a range is a mean over photon energy.", "The lowest plasmon is taken as the first energy at which ε₁ rises through zero with an ε₂ under 2, or under 5 if that zero is sharp. The strongest peak of energy loss can lie far higher. Over 8 eV ε₁ often grazes zero, so the plasmon can be many eV wide, and another zero could have counted. Its energy hasn't been tested against measurement."], "values": {"unscreened_plasma_energy_of_free_electrons_eV": 6.59, "least_unscreened_plasma_energy_over_polarisations_eV": 5.7, "polarisation_of_plasmon_and_onset": "in the direction in which the crystal conducts best", "lowest_plasmon_eV": 12.35, "interband_onset_eV": null, "reflectance_percent": {"450 nm": 78, "550 nm": 85, "633 nm": 85, "650 nm": 85}, "permittivity_at_633_nm": {"ε1": -30, "ε2": 16}, "interband_ε2": {"0.5 eV": 151, "0.75 eV": 92, "1 eV": 64, "1.25 eV": 52, "1.5 eV": 35, "2 eV": 15, "3 eV": 6.8, "5 eV": 2.7}, "plasmonic_quality_−ε1/ε2_at_633_nm": 1.9, "colour_CIELAB": {"L*": 94, "a*": -1, "b*": 4, "C*": 4}, "sunlight_absorbed_by_an_opaque_piece_percent": 16, "daylight_through_a_10_nm_film_percent": 21, "width_of_hyperbolic_range_eV": 0.0, "absorption_of_a_small_sphere_in_water_um2_per_um3": {"400 to 700 nm": 9.1, "700 to 1350 nm": 1.6}, "mean_interband_ε2_from_800_to_2500_nm": 73}, "structure": {"cell": {"a": 4.667, "b": 6.301, "c": 7.233, "beta": 107.69}, "sites": [["Mg", "2i", 0, 0.2427, 0], ["Mg", "4o", 0.2904, 0.2453, 0.674], ["Pt", "1d", 0.5, 0, 0], ["Zn", "1e", 0.5, 0.5, 0], ["Zn", "2m", 0.2309, 0, 0.3348], ["Zn", "2n", 0.2247, 0.5, 0.3413]], "relaxed_in": "r²SCAN", "starting_structure": "a calculated one from the Alexandria database"}, "ground_state": {"method": "r²SCAN", "program": "dft", "energy_above_hull_meV_per_atom": 71, "magnetic_order": "none"}, "notes_on_the_results": {"notes": ["The free electrons' plasma energy is 6.59 eV (7.1 along b, 6.8 nearly perpendicular to the bc plane and 5.7 at 5° from c). The plasmon is given for light polarised in the direction in which the crystal conducts best. With the transitions between bands, the lowest plasmon lies at 12.35 eV, where that polarisation's ε₁ rises through zero and ε₂, with the free electrons' part, is 0.63.", "For light polarised in the direction in which the crystal conducts best, the ε₂ of the transitions between bands is already over 1 at 0.3 eV, the lowest energy that is looked at, so no onset is given. A clear window, in which it stays under 1 just above the plasmon, is looked for only where the plasmon lies under 5 eV.", "At 633 nm, depending on the polarisation, the reflectance runs from 82 to 87%, a contrast of 4 points by the unrounded values.", "The absorption of a small sphere of it in water has no strong, clear peak between 0.5 and 5 eV, but rises to 156 μm² per μm³ by 5 eV. The sphere's plasmon needs ε₁ near −3.5 and a small ε₂."]}, "run_times": {"this_property": ["r²SCAN single point with independent-particle optics (12 atoms, 324 k-points, 137 bands, k·p interpolation between the k-points): 67 s on 16 vCPUs (AMD EPYC)."]}}